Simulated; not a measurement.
{"material": "amorphous SiO₂/largely crystalline HfO₂ with an oxide layer of 75% Ge and 25% Po", "family": "dipole layers between amorphous silica and largely crystalline hafnia", "design": {"dopant": "Po", "codopant": "Ge", "share": 75}, "added_cations_1e14_per_cm2": {"Ge": 5.44, "Po": 1.81}, "method": "Learned potentials made this structure. NEP89 quenched the two films, and PET-MAD relaxed them, and then, with every mass set to 25 u, melted the middle of the stack at 5000 K, held it at 3200 K for 4.5 ps, cooled it to 1400 K in 9 ps and then to 100 K, and relaxed it. r²SCAN at 500 eV (PAW, Γ point, dipole correction) then relaxed it for up to 12 steps, towards 0.12 eV/Å. Atoms tagged 0 stayed where the potentials put them, and those tagged 2 moved as one body. The undoped stacks' and crystalline oxides' values were calculated beforehand in the DFT code, with the same PAW files. A threshold shift is the vacuum step of a blank, which is the same stack with a layer of HfO₂, less this stack's.", "check_against_measurements": "This method missed its check: for six elements, differences between mean shifts were 0.32 V off, where 0.25 was allowed and predicting no change gives 0.44. That supports a large change's direction, and not its size. The other quantities are unchecked. No measured shift was compared for Ge. No measured shift was compared for Po.", "limits": "There is no silicon channel, gate metal or fixed charge, and the layer was put at the interface by hand. The potentials have no explicit long-range electrostatics. PET-MAD's energies favour large dipoles more than r²SCAN's do, so it probably exaggerates differences between layers. The slab's free faces can set its gap. The melt's height is fixed by an assumed volume for each oxide, which the added thickness mostly repeats.", "note": "This is one small glass. Its step scatters from glass to glass by 0.6 to 1.2 V, depending on the layer, so only the mean of many is a prediction. A state's shares are as the DFT code divides it among the atoms, and another division would give other shares.", "zero_of_the_shifts": "The blank only adds HfO₂ to HfO₂, which should shift nothing, yet its vacuum step lies 0.26 ± 0.05 V from that of the stack with no layer, for an unknown cause. So the zero of these shifts is unsure by about that much, and those from the blank were mostly more negative than the measured ones.", "threshold_shift_of_all_cells_V": {"mean": -0.609, "standard_error": 0.074, "cells": 126, "mean_from_the_stack_with_no_layer": -0.348}, "r2SCAN": {"vacuum_step_hafnia_less_silica_eV": -0.555, "slab_gap_eV": 2.903, "highest_filled_state_shares": {"O": 0.95, "Si": 0.0, "Hf": 0.05, "Ge": 0.0, "Po": 0.0}, "lowest_empty_state_shares": {"O": 0.49, "Si": 0.01, "Hf": 0.04, "Ge": 0.05, "Po": 0.42}, "threshold_shift_V": -1.09, "largest_force_left_eV_per_angstrom": 0.151, "dopants": {"Ge": {"effective_coordination_number": 4.09, "oxygen_bond_angstrom": 1.763, "share_of_its_oxygens_on_Si": 0.25, "share_of_its_oxygens_on_Hf": 0.55}, "Po": {"effective_coordination_number": 3.79, "oxygen_bond_angstrom": 2.089, "share_of_its_oxygens_on_Si": 0.12, "share_of_its_oxygens_on_Hf": 0.75}}, "Si_O_Si_bridges": 43, "oxygens_on_one_Si": 9, "O_O_bonds": 0}, "structure_from_the_learned_potentials": {"cell_angstrom": [10.5, 10.5, 29.0], "elements": "O O O O O O Si Si Si O O O Si O Si Si Si Si O O O O O Si O O O Si O O Si O O O Si O O O Si O O Si O O O O O Si Si O Si O O O O O Si O O Si O Si O Si Si Si O O Si O O O O Hf Hf O Hf Hf O O Hf O O O Hf O O O O O O O Hf O Hf O O O O O Hf Hf O O O Hf Hf Hf O Hf O Hf O O O Hf O Hf O O O O O Hf O O O O O Hf O O Hf O Hf O O O Hf O O Hf Hf O O O O O Ge O Po Ge O O O O O Ge O Ge O Ge Po Ge O O O O", "tags": "110011000000110100011000011101011011011011000001000010111000010101010111122221121222212121222121212221222112111121121212212111122212111111112212111111111111111111111111", "positions_angstrom": [[10.366, 9.463, 15.231], [1.88, 6.618, 10.654], [2.245, 6.961, 5.823], [9.739, 0.756, 5.037], [2.3, 2.241, 11.31], [7.938, 1.733, 9.994], [4.377, 3.445, 6.605], [8.325, 4.834, 6.385], [2.793, 5.748, 6.752], [3.972, 4.904, 5.972], [1.731, 2.239, 8.675], [9.006, 8.667, 5.364], [3.112, 3.351, 12.159], [8.818, 0.348, 12.069], [6.05, 4.673, 8.613], [8.987, 1.755, 11.231], [5.438, 9.182, 6.441], [8.047, 7.608, 6.162], [8.058, 1.578, 6.808], [0.927, 4.213, 10.319], [3.75, 8.23, 9.956], [2.16, 9.079, 7.574], [0.265, 2.458, 6.613], [9.608, 6.411, 8.396], [4.755, 3.789, 8.165], [6.603, 4.048, 9.966], [5.686, 6.442, 16.229], [3.206, 8.653, 13.476], [3.973, 8.956, 5.766], [8.903, 8.073, 11.27], [6.451, 1.424, 6.685], [8.933, 3.057, 12.223], [2.732, 6.333, 16.886], [10.213, 9.863, 7.244], [9.067, 6.464, 11.401], [7.879, 5.593, 12.029], [1.187, 9.284, 5.166], [5.662, 6.314, 8.963], [5.714, 3.282, 11.107], [9.506, 5.06, 7.498], [9.292, 5.972, 9.881], [1.22, 5.377, 11.433], [5.422, 9.258, 8.084], [1.712, 4.614, 7.223], [3.032, 2.526, 6.491], [6.487, 8.022, 6.035], [5.645, 2.652, 5.973], [4.552, 7.512, 8.731], [9.346, 2.083, 5.947], [3.34, 6.514, 8.064], [2.411, 8.58, 6.038], [6.914, 4.845, 7.232], [6.799, 9.939, 10.319], [8.411, 7.38, 7.77], [1.097, 9.122, 9.799], [2.486, 9.486, 14.713], [1.212, 2.615, 10.164], [0.404, 7.352, 8.167], [8.251, 6.157, 5.448], [1.647, 2.975, 7.246], [6.047, 0.08, 5.882], [2.232, 8.203, 10.593], [5.942, 1.275, 8.218], [7.864, 4.176, 12.86], [10.173, 9.781, 5.623], [6.518, 0.955, 9.731], [8.738, 3.546, 5.463], [5.476, 1.725, 10.722], [0.667, 8.96, 8.188], [4.273, 3.994, 11.239], [2.259, 8.712, 12.147], [6.552, 3.801, 17.814], [9.464, 0.14, 17.614], [2.008, 4.501, 22.431], [9.005, 4.494, 22.437], [0.256, 0.359, 22.139], [0.261, 7.084, 23.532], [7.198, 3.422, 19.594], [5.445, 4.216, 20.299], [7.259, 5.61, 22.152], [7.212, 4.825, 16.246], [7.259, 0.36, 22.146], [5.51, 5.94, 23.963], [0.24, 3.081, 21.948], [3.757, 1.831, 23.532], [7.33, 8.518, 18.865], [2.006, 0.691, 23.949], [6.079, 1.737, 19.734], [5.504, 3.129, 23.917], [5.455, 9.671, 20.342], [2.016, 8.384, 23.895], [3.775, 8.333, 21.944], [0.252, 1.832, 23.531], [0.272, 2.008, 16.191], [3.766, 7.086, 23.532], [4.974, 1.545, 15.91], [9.012, 8.381, 23.909], [6.89, 0.462, 14.408], [2.012, 5.944, 23.955], [1.999, 3.131, 23.898], [5.511, 9.746, 22.428], [2.256, 5.529, 18.633], [9.008, 0.686, 23.957], [3.76, 0.36, 22.137], [5.516, 8.382, 23.907], [3.598, 10.236, 16.867], [2.165, 2.52, 17.341], [5.51, 4.495, 22.44], [7.949, 8.611, 15.992], [7.174, 10.39, 19.533], [2.565, 1.241, 15.722], [6.368, 8.144, 17.128], [5.502, 0.686, 23.955], [0.309, 5.832, 19.242], [3.314, 6.802, 19.649], [7.255, 1.832, 23.539], [3.628, 1.261, 18.284], [9.007, 9.745, 22.43], [7.99, 4.554, 14.382], [9.014, 5.939, 23.961], [3.765, 3.082, 21.951], [3.545, 7.164, 14.024], [3.763, 5.608, 22.147], [3.709, 8.655, 19.859], [3.499, 3.823, 18.324], [0.915, 3.927, 17.885], [9.111, 4.411, 16.796], [8.998, 3.129, 23.915], [7.253, 3.079, 21.954], [2.009, 9.75, 22.424], [5.346, 4.255, 15.09], [0.257, 5.607, 22.146], [4.176, 2.724, 19.841], [2.005, 9.615, 20.265], [0.151, 3.592, 19.749], [9.086, 10.146, 20.231], [1.815, 9.888, 17.601], [1.044, 1.726, 19.154], [3.917, 5.839, 15.481], [7.721, 6.391, 17.65], [0.255, 8.332, 21.946], [7.263, 7.086, 23.539], [0.434, 10.344, 19.1], [7.265, 8.33, 21.949], [5.229, 9.16, 15.602], [6.45, 3.438, 12.522], [2.935, 3.817, 15.736], [4.502, 9.542, 13.036], [7.859, 9.421, 11.643], [10.13, 8.158, 17.994], [8.988, 6.892, 19.206], [9.323, 2.716, 16.97], [2.042, 4.151, 20.345], [8.854, 4.484, 20.304], [3.72, 2.502, 13.398], [10.423, 1.734, 10.512], [10.418, 5.983, 12.187], [9.413, 9.178, 16.688], [8.993, 2.487, 18.727], [6.693, 1.043, 16.053], [7.044, 8.67, 12.998], [5.938, 9.542, 14.026], [0.99, 0.518, 14.628], [4.257, 2.894, 15.01], [6.618, 0.065, 17.492], [2.16, 4.622, 12.555], [7.876, 2.294, 16.015], [4.492, 8.782, 17.975]]}, "structure_after_r2SCAN": {"cell_angstrom": [10.5, 10.5, 29.0], "elements": "O O O O O O Si Si Si O O O Si O Si Si Si Si O O O O O Si O O O Si O O Si O O O Si O O O Si O O Si O O O O O Si Si O Si O O O O O Si O O Si O Si O Si Si Si O O Si O O O O Hf Hf O Hf Hf O O Hf O O O Hf O O O O O O O Hf O Hf O O O O O Hf Hf O O O Hf Hf Hf O Hf O Hf O O O Hf O Hf O O O O O Hf O O O O O Hf O O Hf O Hf O O O Hf O O Hf Hf O O O O O Ge O Po Ge O O O O O Ge O Ge O Ge Po Ge O O O O", "tags": "110011000000110100011000011101011011011011000001000010111000010101010111122221121222212121222121212221222112111121121212212111122212111111112212111111111111111111111111", "positions_angstrom": [[10.252, 9.948, 15.193], [1.829, 6.682, 10.609], [2.245, 6.961, 5.823], [9.739, 0.756, 5.037], [2.303, 2.326, 11.309], [7.945, 1.761, 9.976], [4.377, 3.445, 6.605], [8.325, 4.834, 6.385], [2.793, 5.748, 6.752], [3.972, 4.904, 5.972], [1.731, 2.239, 8.675], [9.006, 8.667, 5.364], [3.113, 3.466, 12.121], [8.8, 0.414, 12.077], [6.05, 4.673, 8.613], [8.977, 1.811, 11.228], [5.438, 9.182, 6.441], [8.047, 7.608, 6.162], [8.058, 1.578, 6.808], [0.897, 4.259, 10.279], [3.729, 8.248, 9.936], [2.16, 9.079, 7.574], [0.265, 2.458, 6.613], [9.608, 6.411, 8.396], [4.755, 3.789, 8.165], [6.622, 4.061, 9.961], [5.657, 6.804, 16.193], [3.069, 8.934, 13.405], [3.973, 8.956, 5.766], [8.835, 8.126, 11.357], [6.451, 1.424, 6.685], [8.909, 3.118, 12.212], [2.7, 6.727, 16.818], [10.213, 9.863, 7.244], [9.028, 6.521, 11.411], [7.836, 5.641, 12.007], [1.187, 9.284, 5.166], [5.655, 6.316, 8.964], [5.722, 3.328, 11.112], [9.506, 5.06, 7.498], [9.265, 6.042, 9.888], [1.178, 5.44, 11.385], [5.422, 9.258, 8.084], [1.712, 4.614, 7.223], [3.032, 2.526, 6.491], [6.487, 8.022, 6.035], [5.645, 2.652, 5.973], [4.549, 7.519, 8.729], [9.346, 2.083, 5.947], [3.34, 6.514, 8.064], [2.411, 8.58, 6.038], [6.914, 4.845, 7.232], [6.797, 9.975, 10.315], [8.411, 7.38, 7.77], [1.055, 9.172, 9.773], [2.303, 9.827, 14.547], [1.208, 2.658, 10.158], [0.404, 7.352, 8.167], [8.251, 6.157, 5.448], [1.647, 2.975, 7.246], [6.047, 0.08, 5.882], [2.202, 8.26, 10.557], [5.942, 1.275, 8.218], [7.85, 4.242, 12.869], [10.173, 9.781, 5.623], [6.519, 0.989, 9.734], [8.738, 3.546, 5.463], [5.492, 1.768, 10.733], [0.667, 8.96, 8.188], [4.287, 4.063, 11.19], [2.164, 8.836, 12.065], [6.404, 4.255, 17.766], [9.284, 0.755, 17.514], [1.826, 5.001, 22.362], [8.823, 4.995, 22.368], [0.074, 0.86, 22.071], [0.079, 7.584, 23.464], [7.055, 3.875, 19.553], [5.286, 4.677, 20.235], [7.077, 6.11, 22.084], [7.247, 5.14, 16.228], [7.077, 0.861, 22.078], [5.328, 6.441, 23.895], [0.058, 3.581, 21.88], [3.575, 2.332, 23.463], [7.125, 8.894, 18.854], [1.824, 1.192, 23.881], [5.921, 2.185, 19.686], [5.323, 3.629, 23.848], [5.252, 10.137, 20.277], [1.834, 8.884, 23.827], [3.593, 8.834, 21.875], [0.07, 2.333, 23.463], [0.196, 2.388, 16.117], [3.584, 7.587, 23.463], [4.861, 1.935, 15.953], [8.83, 8.882, 23.841], [6.629, 0.836, 14.263], [1.83, 6.445, 23.887], [1.817, 3.631, 23.83], [5.329, 10.246, 22.359], [2.131, 5.962, 18.549], [8.826, 1.186, 23.888], [3.578, 0.861, 22.069], [5.334, 8.883, 23.838], [3.508, 10.668, 16.897], [2.033, 2.932, 17.282], [5.329, 4.996, 22.371], [7.794, 9.178, 15.976], [6.974, 10.813, 19.495], [2.476, 1.577, 15.681], [6.237, 8.525, 17.092], [5.32, 1.186, 23.886], [0.158, 6.353, 19.056], [3.098, 7.259, 19.622], [7.073, 2.333, 23.47], [3.485, 1.677, 18.287], [8.825, 10.246, 22.361], [8.02, 4.679, 14.373], [8.832, 6.439, 23.892], [3.583, 3.582, 21.882], [3.475, 7.481, 14.0], [3.581, 6.108, 22.078], [3.52, 9.098, 19.806], [3.36, 4.239, 18.289], [0.843, 4.386, 17.812], [8.991, 4.49, 16.903], [8.816, 3.63, 23.846], [7.071, 3.579, 21.885], [1.827, 10.25, 22.355], [5.344, 4.608, 15.002], [0.075, 6.107, 22.078], [4.039, 3.168, 19.809], [1.833, 10.104, 20.225], [-0.019, 4.074, 19.626], [8.91, 10.55, 20.148], [1.701, 10.339, 17.592], [0.858, 2.183, 19.05], [3.902, 6.188, 15.452], [7.816, 6.833, 17.508], [0.073, 8.832, 21.878], [7.081, 7.586, 23.47], [0.286, 10.776, 19.097], [7.083, 8.831, 21.88], [5.1, 9.541, 15.548], [6.433, 3.503, 12.535], [2.912, 4.176, 15.674], [4.363, 9.811, 12.921], [7.816, 9.5, 11.683], [9.961, 8.833, 18.024], [8.89, 7.385, 19.162], [9.156, 2.733, 17.034], [1.83, 4.646, 20.278], [8.689, 5.033, 20.192], [3.706, 2.698, 13.408], [10.426, 1.78, 10.534], [10.388, 6.028, 12.169], [9.28, 9.729, 16.625], [8.767, 2.799, 18.848], [6.52, 1.293, 15.96], [6.924, 8.884, 13.052], [5.766, 9.851, 13.938], [0.928, 0.93, 14.567], [4.244, 3.26, 14.97], [6.384, 0.422, 17.472], [2.151, 4.727, 12.491], [7.742, 2.491, 15.984], [4.359, 9.144, 17.934]]}, "run_times": ["melt and quench of 2 cells with the learned potential PET-MAD, 64 runs (168 atoms): 3,401 to 5,595 s each on 4 vCPUs (AMD EPYC, Intel Xeon).", "r²SCAN relaxation, 128 runs (168 atoms): 415 to 2,333 s each on 16 vCPUs (AMD EPYC, Intel Xeon).", "HSE06 single point, 4 runs (168 atoms): 967 to 1,011 s each on 16 vCPUs (AMD EPYC)."]}